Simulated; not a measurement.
{"film": "amorphous In–Ga–Zn oxide (In:Ga:Zn = 1:2:1)", "defect": "none", "method": "Plane-wave PAW DFT in VASP 6.6.1, with the potentials In_d, Ga_d_GW, Zn, O and H, at 450 eV, in a periodic amorphous cell of about 72 metal atoms, made self-consistent at the one k-point (¼, ¼, ¼). Each run begins with a rough one in PBEsol, which in a charged cell gives a BRMIX warning, as it starts from neutral atoms. Every run is a single point at a structure that r²SCAN relaxed in our DFT code, in a cell that a learned potential had quenched. The O K edge is the absorption of X-rays by one O's 1s electron, in the dipole approximation, as the mean of three polarisations. The cell is made self-consistent, without spin, with a whole 1s electron or half of one taken from that O and from the cell, in the meta-GGA r²SCAN or LAK. With that density held, the empty levels are found at four special k-points. A line's energy is its level, plus the cost in total energy of the whole hole in the same functional, plus one constant for each method, which puts crystalline ZnO's highest peak at 537.6 eV, the median of seven published spectra, which span 1.1 eV. Lines are Gaussians, 1 eV wide at half height, and there are no vibrations or excitations of a second electron. Everything is for 528 to 548 eV. The edge is where the cross-section first reaches 0.25 Mb, the mean energy is weighted by it, and a peak is a maximum that stands out by 3% of the highest. An initial-state shift is the depth of r²SCAN's 1s level with no hole, less the mean in the perfect cell. The O were drawn at random. In, Ga and Zn count as bonded to O within 2.65, 2.35 and 2.5 Å, and to H within 2.45, 2.2 and 2.25, and H to O within 1.3.", "film's_making": "The film is modelled by 8 cubic, periodic and stoichiometric cells of 171 atoms, with no surface and no hydrogen of their own. A learned potential cooled each from a melt, at 10 K/ps from 1,900 to 700 K, at no pressure. r²SCAN relaxed the cells to zero pressure, though a cube keeps a shear stress of about 1 GPa, and aged them: it put a vacancy (neutral, and +2) or a proton at each O, or a hydride beside each metal atom, relaxed, undid that and relaxed again, and kept any form that was over 0.04 eV lower with no O–O or metal–metal bond. A wider search can still find lower ones. A sputtered or ALD film isn't made so, and its structure may differ.", "known_errors": "At three sites in r²SCAN with a whole hole, a 3×3×3 mesh in place of the four k-points changed the cross-section by 1% on average, and moved the edge and peaks by at most 0.1 eV, though a faint peak can come or go. No larger cell was tried, and no second code has repeated a spectrum.", "lab_check": "Six measured peaks of crystalline β-Ga₂O₃, In₂O₃ and Mg(OH)₂ were compared with our nearest ones. On the scale that we had fixed beforehand, from the highest peaks of ZnO and MgO, r²SCAN's with a whole hole were 1.0 eV off on average, or 30% of the peaks' spacing, which misses our bar of 15%. That matched different peaks of MgO, so after seeing the spectra we set the scale here on ZnO alone. On it the miss is 0.5 eV (15%) with a whole hole in either functional, which is no fresh test. Half a hole does as well on the oxides, but gives no separate first peak in the hydroxide. The heights weren't checked, and we found no measured spectrum of a film like these or of a defect.", "series": "O K edges: perfect cells of amorphous In–Ga–Zn oxide (In:Ga:Zn = 1:2:1)", "cell": {"name": "cell 8", "atoms": "In18 Ga36 Zn18 O99", "side_Å": 12.93, "film's_density_g/cm³": 5.66}, "atoms": [{"O": "atom 164", "neighbours_(and_how_many_O_each_metal_has)": "Zn at 1.95 Å (4 O), Ga at 1.95 Å (5 O), Ga at 2.02 Å (5 O), Zn at 2.03 Å (4 O)", "initial-state_shift_in_r²SCAN_eV": 0.78, "cross-section_in_Mb_at_every_0.5_eV_from_528_eV": {"r²SCAN, whole hole": "0.00 0.00 0.00 0.00 0.00 0.00 0.00 0.01 0.03 0.11 0.29 0.59 1.06 1.41 1.25 1.09 1.13 1.16 1.02 0.73 0.54 0.52 0.53 0.54 0.57 0.57 0.57 0.52 0.45 0.38 0.34 0.31 0.33 0.38 0.44 0.42 0.40 0.40 0.41 0.40 0.37"}, "peaks_in_eV_(and_Mb)": {"r²SCAN, whole hole": "534.5 (1.42), 536.4 (1.16), 540.7 (0.57), 545.1 (0.44)", "r²SCAN, half a hole": "536.7 (1.44), 540.5 (0.74)", "LAK, whole hole": "534.5 (1.38), 536.4 (1.13), 541.0 (0.54), 545.1 (0.42)"}, "edge_eV": {"r²SCAN, whole hole": 532.9, "r²SCAN, half a hole": 532.99, "LAK, whole hole": 532.82}, "mean_energy_eV": {"r²SCAN, whole hole": 538.8, "r²SCAN, half a hole": 539.15, "LAK, whole hole": 538.76}}, {"O": "atom 136", "neighbours_(and_how_many_O_each_metal_has)": "Zn at 1.92 Å (4 O), Ga at 1.99 Å (5 O), Ga at 2.09 Å (6 O), In at 2.18 Å (6 O)", "initial-state_shift_in_r²SCAN_eV": -0.2, "cross-section_in_Mb_at_every_0.5_eV_from_528_eV": {"r²SCAN, whole hole": "0.00 0.00 0.00 0.00 0.00 0.00 0.02 0.05 0.15 0.33 0.65 1.02 1.11 0.92 0.82 0.79 0.68 0.59 0.52 0.56 0.67 0.71 0.77 0.80 0.77 0.74 0.72 0.69 0.62 0.52 0.45 0.41 0.36 0.32 0.33 0.33 0.32 0.31 0.33 0.34 0.34"}, "peaks_in_eV_(and_Mb)": {"r²SCAN, whole hole": "533.8 (1.12), 539.4 (0.80)", "r²SCAN, half a hole": "534.0 (1.01), 541.2 (0.91)", "LAK, whole hole": "533.8 (1.08), 539.3 (0.76)"}, "edge_eV": {"r²SCAN, whole hole": 532.32, "r²SCAN, half a hole": 532.26, "LAK, whole hole": 532.27}, "mean_energy_eV": {"r²SCAN, whole hole": 538.84, "r²SCAN, half a hole": 539.14, "LAK, whole hole": 538.81}}, {"O": "atom 168", "neighbours_(and_how_many_O_each_metal_has)": "Ga at 1.84 Å (4 O), Zn at 1.93 Å (4 O), Zn at 1.96 Å (4 O)", "initial-state_shift_in_r²SCAN_eV": 0.08, "cross-section_in_Mb_at_every_0.5_eV_from_528_eV": {"r²SCAN, whole hole": "0.00 0.00 0.00 0.00 0.00 0.00 0.01 0.05 0.16 0.38 0.69 0.97 1.16 1.10 0.91 0.77 0.74 0.77 0.84 0.89 0.79 0.68 0.59 0.53 0.49 0.44 0.38 0.37 0.39 0.36 0.32 0.32 0.35 0.39 0.39 0.40 0.40 0.41 0.44 0.44 0.41"}, "peaks_in_eV_(and_Mb)": {"r²SCAN, whole hole": "534.1 (1.17), 537.4 (0.89), 547.2 (0.45)", "r²SCAN, half a hole": "535.5 (1.05), 537.7 (1.06), 541.6 (0.51)", "LAK, whole hole": "533.9 (1.12), 537.3 (0.88), 547.1 (0.44)"}, "edge_eV": {"r²SCAN, whole hole": 532.23, "r²SCAN, half a hole": 532.11, "LAK, whole hole": 532.14}, "mean_energy_eV": {"r²SCAN, whole hole": 538.64, "r²SCAN, half a hole": 538.93, "LAK, whole hole": 538.58}}, {"O": "atom 106", "neighbours_(and_how_many_O_each_metal_has)": "Ga at 1.80 Å (4 O), Ga at 1.89 Å (5 O), Ga at 1.97 Å (5 O)", "initial-state_shift_in_r²SCAN_eV": -0.05, "cross-section_in_Mb_at_every_0.5_eV_from_528_eV": {"r²SCAN, whole hole": "0.00 0.00 0.00 0.00 0.00 0.00 0.01 0.03 0.09 0.21 0.41 0.62 0.79 0.99 1.07 0.98 0.90 0.89 0.82 0.72 0.66 0.61 0.61 0.64 0.65 0.66 0.71 0.68 0.55 0.44 0.41 0.45 0.51 0.52 0.45 0.39 0.37 0.38 0.37 0.35 0.33"}, "peaks_in_eV_(and_Mb)": {"r²SCAN, whole hole": "534.9 (1.07), 541.1 (0.72), 544.3 (0.53)", "r²SCAN, half a hole": "536.1 (1.05), 541.1 (0.92), 544.0 (0.64)", "LAK, whole hole": "535.0 (1.06), 541.3 (0.66), 544.2 (0.55)"}, "edge_eV": {"r²SCAN, whole hole": 532.62, "r²SCAN, half a hole": 532.77, "LAK, whole hole": 532.46}, "mean_energy_eV": {"r²SCAN, whole hole": 539.14, "r²SCAN, half a hole": 539.62, "LAK, whole hole": 539.08}}, {"O": "atom 127", "neighbours_(and_how_many_O_each_metal_has)": "Ga at 1.81 Å (4 O), Ga at 1.86 Å (4 O)", "initial-state_shift_in_r²SCAN_eV": 0.22, "cross-section_in_Mb_at_every_0.5_eV_from_528_eV": {"r²SCAN, whole hole": "0.00 0.00 0.00 0.00 0.00 0.00 0.03 0.11 0.27 0.51 0.70 0.74 0.78 0.83 0.90 0.88 0.79 0.79 0.82 0.78 0.77 0.81 0.80 0.77 0.79 0.72 0.54 0.42 0.37 0.33 0.30 0.26 0.22 0.22 0.25 0.34 0.41 0.40 0.38 0.39 0.40"}, "peaks_in_eV_(and_Mb)": {"r²SCAN, whole hole": "535.1 (0.91), 537.0 (0.82), 538.6 (0.81), 546.2 (0.41)", "r²SCAN, half a hole": "535.0 (0.96), 538.3 (1.01), 540.0 (1.11), 545.8 (0.45)", "LAK, whole hole": "535.2 (0.89), 538.5 (0.77)"}, "edge_eV": {"r²SCAN, whole hole": 531.96, "r²SCAN, half a hole": 532.05, "LAK, whole hole": 531.82}, "mean_energy_eV": {"r²SCAN, whole hole": 538.57, "r²SCAN, half a hole": 538.96, "LAK, whole hole": 538.58}}, {"O": "atom 77", "neighbours_(and_how_many_O_each_metal_has)": "Ga at 2.00 Å (6 O), Zn at 2.02 Å (4 O), In at 2.19 Å (6 O), In at 2.19 Å (5 O)", "initial-state_shift_in_r²SCAN_eV": -0.06, "cross-section_in_Mb_at_every_0.5_eV_from_528_eV": {"r²SCAN, whole hole": "0.00 0.00 0.00 0.00 0.00 0.01 0.03 0.10 0.22 0.36 0.54 0.72 0.90 0.98 0.92 0.89 0.85 0.78 0.77 0.85 0.95 0.93 0.84 0.85 0.87 0.79 0.59 0.44 0.35 0.32 0.33 0.30 0.24 0.21 0.22 0.25 0.28 0.28 0.26 0.25 0.25"}, "peaks_in_eV_(and_Mb)": {"r²SCAN, whole hole": "534.4 (0.98), 538.2 (0.96), 539.9 (0.88), 546.2 (0.28)", "r²SCAN, half a hole": "535.3 (0.94), 538.2 (1.14), 540.1 (1.18), 545.7 (0.33)", "LAK, whole hole": "534.5 (0.96), 538.1 (0.90), 540.0 (0.82)"}, "edge_eV": {"r²SCAN, whole hole": 532.13, "r²SCAN, half a hole": 532.0, "LAK, whole hole": 532.11}, "mean_energy_eV": {"r²SCAN, whole hole": 538.34, "r²SCAN, half a hole": 538.69, "LAK, whole hole": 538.34}}, {"O": "atom 87", "neighbours_(and_how_many_O_each_metal_has)": "Ga at 1.82 Å (4 O), In at 2.12 Å (6 O), In at 2.19 Å (5 O)", "initial-state_shift_in_r²SCAN_eV": -0.51, "cross-section_in_Mb_at_every_0.5_eV_from_528_eV": {"r²SCAN, whole hole": "0.00 0.00 0.00 0.00 0.00 0.01 0.03 0.09 0.25 0.54 0.83 0.96 0.93 0.88 0.82 0.76 0.79 0.92 0.89 0.74 0.67 0.61 0.57 0.56 0.57 0.54 0.49 0.45 0.38 0.33 0.32 0.30 0.31 0.34 0.37 0.38 0.36 0.35 0.36 0.38 0.38"}, "peaks_in_eV_(and_Mb)": {"r²SCAN, whole hole": "533.6 (0.96), 536.7 (0.94)", "r²SCAN, half a hole": "534.5 (0.90), 536.6 (1.09), 545.2 (0.45)", "LAK, whole hole": "533.8 (0.96), 536.6 (0.87), 545.3 (0.38)"}, "edge_eV": {"r²SCAN, whole hole": 532.01, "r²SCAN, half a hole": 531.97, "LAK, whole hole": 531.97}, "mean_energy_eV": {"r²SCAN, whole hole": 538.47, "r²SCAN, half a hole": 538.77, "LAK, whole hole": 538.46}}, {"O": "atom 160", "neighbours_(and_how_many_O_each_metal_has)": "Ga at 1.85 Å (4 O), Zn at 1.91 Å (4 O), In at 2.18 Å (6 O)", "initial-state_shift_in_r²SCAN_eV": -0.07, "cross-section_in_Mb_at_every_0.5_eV_from_528_eV": {"r²SCAN, whole hole": "0.00 0.00 0.00 0.00 0.00 0.00 0.02 0.08 0.23 0.43 0.64 0.85 1.07 1.20 1.07 0.82 0.70 0.75 0.89 0.98 0.90 0.70 0.54 0.47 0.43 0.47 0.49 0.44 0.36 0.28 0.22 0.19 0.18 0.21 0.25 0.29 0.32 0.34 0.35 0.36 0.40"}, "peaks_in_eV_(and_Mb)": {"r²SCAN, whole hole": "534.5 (1.20), 537.5 (0.98), 540.9 (0.49)", "r²SCAN, half a hole": "535.0 (1.11), 537.6 (1.27), 540.6 (0.71)", "LAK, whole hole": "534.5 (1.20), 537.5 (0.94), 541.0 (0.47)"}, "edge_eV": {"r²SCAN, whole hole": 532.05, "r²SCAN, half a hole": 532.02, "LAK, whole hole": 532.03}, "mean_energy_eV": {"r²SCAN, whole hole": 538.17, "r²SCAN, half a hole": 538.49, "LAK, whole hole": 538.13}}], "mean_spectrum_of_those_atoms": {"cross-section_in_Mb_at_every_0.5_eV_from_528_eV": {"r²SCAN, whole hole": "0.00 0.00 0.00 0.00 0.00 0.00 0.02 0.07 0.17 0.36 0.59 0.81 0.97 1.04 0.97 0.87 0.82 0.83 0.82 0.78 0.74 0.69 0.66 0.65 0.64 0.62 0.56 0.50 0.43 0.37 0.34 0.32 0.31 0.32 0.34 0.35 0.36 0.36 0.36 0.36 0.36", "r²SCAN, half a hole": "0.00 0.00 0.00 0.00 0.00 0.01 0.04 0.10 0.20 0.34 0.51 0.67 0.83 0.94 0.99 0.97 0.95 0.96 0.97 0.97 0.95 0.88 0.82 0.82 0.84 0.81 0.75 0.66 0.57 0.49 0.43 0.40 0.39 0.40 0.41 0.41 0.41 0.41 0.41 0.41 0.42", "LAK, whole hole": "0.00 0.00 0.00 0.00 0.00 0.01 0.02 0.08 0.19 0.38 0.61 0.81 0.96 1.01 0.94 0.85 0.80 0.81 0.79 0.75 0.71 0.66 0.63 0.62 0.61 0.58 0.54 0.49 0.42 0.36 0.33 0.32 0.31 0.32 0.33 0.34 0.35 0.35 0.36 0.36 0.35"}, "peaks_in_eV_(and_Mb)": {"r²SCAN, whole hole": "534.4 (1.04)", "r²SCAN, half a hole": "535.1 (0.99)", "LAK, whole hole": "534.4 (1.01)"}, "edge_eV": {"r²SCAN, whole hole": 532.23, "r²SCAN, half a hole": 532.21, "LAK, whole hole": 532.17}, "mean_energy_eV": {"r²SCAN, whole hole": 538.63, "r²SCAN, half a hole": 538.97, "LAK, whole hole": 538.6}}, "run_times": ["r²SCAN ground state, with core levels and field gradients, in VASP (171 atoms): 720 s on 16 vCPUs (Intel Xeon).", "r²SCAN single point with a core hole, and its absorption at that density, in VASP, 8 runs (171 atoms): 1,992 to 3,294 s each on 16 vCPUs (AMD EPYC, Intel Xeon).", "r²SCAN single point with half a core hole, and its absorption at that density, in VASP, 8 runs (171 atoms): 2,057 to 3,008 s each on 16 vCPUs (AMD EPYC, Intel Xeon).", "LAK single point with a core hole, and its absorption at that density, in VASP, 8 runs (171 atoms): 1,932 to 3,114 s each on 16 vCPUs (AMD EPYC, Intel Xeon).", "LAK ground state, with core levels and field gradients, in VASP (171 atoms): 942 s on 16 vCPUs (AMD EPYC)."]}